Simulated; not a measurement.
{"material": "amorphous SiO₂/largely crystalline HfO₂ with an oxide layer of 50% Be and 50% Zr", "family": "dipole layers between amorphous silica and largely crystalline hafnia", "design": {"dopant": "Zr", "codopant": "Be", "share": 50}, "added_cations_1e14_per_cm2": {"Be": 3.63, "Zr": 3.63}, "method": "Learned potentials made this structure. NEP89 quenched the two films, and PET-MAD relaxed them, and then, with every mass set to 25 u, melted the middle of the stack at 5000 K, held it at 3200 K for 4.5 ps, cooled it to 1400 K in 9 ps and then to 100 K, and relaxed it. r²SCAN at 500 eV (PAW, Γ point, dipole correction) then relaxed it for up to 12 steps, towards 0.12 eV/Å. Atoms tagged 0 stayed where the potentials put them, and those tagged 2 moved as one body. The undoped stacks' and crystalline oxides' values were calculated beforehand in the DFT code, with the same PAW files. A threshold shift is the vacuum step of a blank, which is the same stack with a layer of HfO₂, less this stack's.", "check_against_measurements": "This method missed its check: for six elements, differences between mean shifts were 0.32 V off, where 0.25 was allowed and predicting no change gives 0.44. That supports a large change's direction, and not its size. The other quantities are unchecked. No measured shift was compared for Be. No measured shift was compared for Zr.", "limits": "There is no silicon channel, gate metal or fixed charge, and the layer was put at the interface by hand. The potentials have no explicit long-range electrostatics. PET-MAD's energies favour large dipoles more than r²SCAN's do, so it probably exaggerates differences between layers. The slab's free faces can set its gap. The melt's height is fixed by an assumed volume for each oxide, which the added thickness mostly repeats.", "note": "This is one small glass. Its step scatters from glass to glass by 0.6 to 1.2 V, depending on the layer, so only the mean of many is a prediction. A state's shares are as the DFT code divides it among the atoms, and another division would give other shares.", "zero_of_the_shifts": "The blank only adds HfO₂ to HfO₂, which should shift nothing, yet its vacuum step lies 0.26 ± 0.05 V from that of the stack with no layer, for an unknown cause. So the zero of these shifts is unsure by about that much, and those from the blank were mostly more negative than the measured ones.", "threshold_shift_of_all_cells_V": {"mean": 0.034, "standard_error": 0.067, "cells": 128, "mean_from_the_stack_with_no_layer": 0.299}, "r2SCAN": {"vacuum_step_hafnia_less_silica_eV": -2.272, "slab_gap_eV": 3.462, "highest_filled_state_shares": {"Si": 0.0, "O": 0.94, "Hf": 0.02, "Zr": 0.03, "Be": 0.01}, "lowest_empty_state_shares": {"Si": 0.0, "O": 0.4, "Hf": 0.58, "Zr": 0.01, "Be": 0.0}, "threshold_shift_V": 0.251, "largest_force_left_eV_per_angstrom": 0.203, "dopants": {"Be": {"effective_coordination_number": 3.35, "oxygen_bond_angstrom": 1.604, "share_of_its_oxygens_on_Si": 0.15, "share_of_its_oxygens_on_Hf": 0.92}, "Zr": {"effective_coordination_number": 4.95, "oxygen_bond_angstrom": 2.075, "share_of_its_oxygens_on_Si": 0.33, "share_of_its_oxygens_on_Hf": 0.67}}, "Si_O_Si_bridges": 40, "oxygens_on_one_Si": 17, "O_O_bonds": 0}, "structure_from_the_learned_potentials": {"cell_angstrom": [10.5, 10.5, 29.0], "elements": "Si O Si O Si O Si Si O O O Si O Si O O O Si O O O O Si O Si O O O O Si O O O O O O Si Si Si Si Si O O O O O Si O O O O O O O O O Si O O O Si Si O O O Si O Si O O Si Si O O Hf Hf O O Hf O Hf O O O O Hf Hf O Hf O Hf O O Hf O O O O O Hf O Hf O O O O Hf O O O O Hf O O Hf O O Hf Hf O O Hf O Hf Hf O Hf O O O Hf O O O Hf O O O O O O Hf Hf O Zr Be Be O O O O Be O O Zr O O O O Be Zr Zr O O", "tags": "01010000111111011111110110011001001011101000011110000010000101001101001012122112212112211222111221112121111122121111221112221212122122122212122211111111111111111111", "positions_angstrom": [[3.743, 9.258, 7.591], [2.48, 3.243, 10.131], [0.996, 9.025, 6.75], [4.182, 1.54, 11.346], [5.669, 6.847, 7.758], [3.729, 0.395, 7.805], [1.188, 6.043, 6.431], [9.689, 3.949, 6.199], [6.338, 8.838, 15.786], [9.433, 2.231, 15.565], [7.779, 3.738, 12.969], [8.742, 1.229, 9.677], [1.13, 9.184, 10.92], [1.47, 4.006, 11.149], [6.398, 7.084, 9.183], [6.162, 5.758, 13.624], [6.512, 1.526, 12.481], [7.961, 2.242, 12.289], [0.256, 4.612, 10.25], [6.483, 1.063, 15.656], [3.118, 4.745, 14.403], [8.448, 2.433, 10.735], [3.985, 4.706, 6.552], [9.077, 1.452, 13.091], [5.027, 2.218, 12.546], [5.349, 4.508, 5.626], [6.988, 3.467, 7.46], [9.411, 0.095, 10.696], [4.728, 1.704, 19.681], [10.188, 5.199, 8.865], [9.614, 4.097, 7.826], [9.678, 8.824, 12.708], [8.946, 6.193, 9.149], [3.477, 3.138, 6.79], [2.242, 5.208, 11.912], [4.702, 2.614, 8.872], [2.632, 5.866, 13.348], [8.364, 7.83, 12.51], [3.437, 1.954, 9.999], [4.295, 1.884, 7.488], [6.58, 4.744, 12.43], [2.595, 9.152, 6.442], [4.532, 5.652, 7.802], [8.241, 4.316, 5.494], [0.747, 9.041, 8.361], [0.906, 2.946, 12.221], [10.448, 9.953, 11.772], [8.194, 7.824, 10.914], [0.798, 0.044, 13.1], [8.18, 1.117, 6.456], [0.695, 7.567, 6.083], [9.844, 1.242, 8.465], [0.072, 10.287, 6.262], [0.232, 5.026, 5.613], [2.378, 0.626, 9.764], [2.716, 5.594, 6.027], [6.854, 4.629, 6.308], [5.634, 1.477, 6.675], [7.288, 1.22, 8.866], [5.301, 3.79, 12.133], [9.772, 1.103, 6.814], [5.536, 10.268, 15.459], [5.046, 8.304, 7.255], [3.22, 8.6, 8.984], [7.089, 5.45, 11.07], [7.656, 6.582, 10.049], [6.85, 6.189, 6.818], [1.885, 9.533, 9.516], [0.929, 5.877, 8.041], [10.278, 2.436, 6.015], [4.559, 0.629, 18.248], [7.044, 1.832, 7.37], [8.214, 9.66, 17.635], [3.075, 3.096, 21.494], [2.907, 8.738, 17.411], [1.827, 6.588, 23.08], [5.93, 4.843, 23.504], [1.219, 6.641, 13.852], [1.544, 6.405, 19.116], [0.68, 4.839, 23.506], [1.827, 3.09, 23.08], [10.312, 6.499, 18.198], [8.325, 3.09, 21.494], [7.436, 3.325, 17.859], [0.191, 4.148, 14.67], [9.738, 8.338, 21.976], [7.077, 3.091, 23.08], [4.833, 9.756, 14.106], [0.305, 3.041, 19.336], [0.682, 8.339, 23.5], [4.489, 8.342, 21.976], [5.604, 10.092, 21.69], [1.909, 1.834, 19.168], [6.609, 3.288, 19.742], [5.765, 3.771, 15.414], [0.682, 1.341, 23.503], [8.324, 6.594, 21.493], [1.864, 4.454, 19.476], [9.694, 4.645, 19.903], [6.359, 8.204, 17.704], [3.123, 4.844, 23.452], [3.47, 3.298, 18.907], [0.353, 6.587, 21.69], [10.032, 1.177, 19.858], [6.926, 8.142, 19.75], [0.862, 9.634, 17.637], [7.769, 10.136, 19.524], [1.966, 8.285, 19.529], [0.355, 3.091, 21.69], [3.073, 10.09, 21.492], [10.118, 7.888, 15.569], [9.74, 4.839, 21.977], [4.526, 7.542, 17.959], [7.328, 1.491, 19.825], [7.485, 2.804, 15.912], [7.006, 8.285, 13.172], [8.374, 1.344, 23.451], [1.826, 10.089, 23.077], [9.701, 8.391, 17.627], [10.324, 3.698, 17.547], [8.411, 4.881, 15.952], [9.74, 1.341, 21.976], [5.931, 1.341, 23.505], [7.075, 6.592, 23.079], [8.677, 5.142, 18.025], [3.124, 8.341, 23.45], [3.582, 3.143, 15.534], [3.123, 1.343, 23.445], [5.887, 10.158, 18.566], [8.371, 4.842, 23.448], [4.489, 4.842, 21.977], [7.235, 5.315, 19.504], [8.374, 8.341, 23.452], [8.323, 10.092, 21.494], [5.329, 7.782, 14.114], [5.603, 3.091, 21.691], [3.074, 6.591, 21.493], [5.932, 8.344, 23.503], [7.982, 7.02, 17.484], [0.351, 10.09, 21.69], [9.73, 8.859, 19.712], [4.491, 1.341, 21.974], [7.077, 10.091, 23.081], [5.603, 6.593, 21.689], [0.314, 2.096, 13.889], [3.913, 6.082, 16.969], [5.613, 5.224, 15.004], [8.894, 6.422, 13.127], [4.385, 10.215, 16.674], [4.804, 4.436, 19.855], [2.407, 8.857, 15.47], [7.264, 6.697, 20.238], [2.356, 6.709, 17.348], [3.658, 4.486, 17.219], [0.992, 8.606, 14.274], [4.202, 2.103, 13.919], [3.246, 10.26, 18.765], [4.963, 6.43, 15.729], [4.2, 2.03, 17.376], [0.175, 3.154, 16.108], [9.768, 5.828, 14.761], [1.245, 10.292, 19.533], [3.664, 7.106, 13.191], [1.639, 2.385, 15.586]]}, "structure_after_r2SCAN": {"cell_angstrom": [10.5, 10.5, 29.0], "elements": "Si O Si O Si O Si Si O O O Si O Si O O O Si O O O O Si O Si O O O O Si O O O O O O Si Si Si Si Si O O O O O Si O O O O O O O O O Si O O O Si Si O O O Si O Si O O Si Si O O Hf Hf O O Hf O Hf O O O O Hf Hf O Hf O Hf O O Hf O O O O O Hf O Hf O O O O Hf O O O O Hf O O Hf O O Hf Hf O O Hf O Hf Hf O Hf O O O Hf O O O Hf O O O O O O Hf Hf O Zr Be Be O O O O Be O O Zr O O O O Be Zr Zr O O", "tags": "01010000111111011111110110011001001011101000011110000010000101001101001012122112212112211222111221112121111122121111221112221212122122122212122211111111111111111111", "positions_angstrom": [[3.743, 9.258, 7.591], [2.489, 3.281, 10.039], [0.996, 9.025, 6.75], [4.157, 1.564, 11.319], [5.669, 6.847, 7.758], [3.729, 0.395, 7.805], [1.188, 6.043, 6.431], [9.689, 3.949, 6.199], [6.465, 9.201, 15.565], [9.514, 2.589, 15.464], [7.684, 3.845, 13.021], [8.744, 1.3, 9.673], [1.163, 9.218, 10.93], [1.568, 4.11, 11.081], [6.398, 7.084, 9.183], [5.953, 6.001, 13.375], [6.552, 1.609, 12.349], [7.976, 2.385, 12.246], [0.285, 4.672, 10.262], [6.642, 1.447, 15.37], [3.494, 5.052, 14.184], [8.463, 2.556, 10.685], [3.985, 4.706, 6.552], [9.133, 1.65, 13.039], [5.066, 2.286, 12.439], [5.349, 4.508, 5.626], [6.988, 3.467, 7.46], [9.446, 0.212, 10.708], [5.013, 2.162, 19.497], [10.188, 5.199, 8.865], [9.614, 4.097, 7.826], [9.707, 8.945, 12.645], [8.946, 6.193, 9.149], [3.477, 3.138, 6.79], [2.429, 5.338, 11.731], [4.702, 2.614, 8.872], [2.76, 6.068, 13.137], [8.402, 7.984, 12.414], [3.427, 1.974, 9.964], [4.295, 1.884, 7.488], [6.513, 4.868, 12.37], [2.595, 9.152, 6.442], [4.532, 5.652, 7.802], [8.241, 4.316, 5.494], [0.747, 9.041, 8.361], [1.075, 3.096, 12.221], [10.492, 10.057, 11.759], [8.196, 7.92, 10.824], [0.897, 0.174, 13.034], [8.18, 1.117, 6.456], [0.695, 7.567, 6.083], [9.844, 1.242, 8.465], [0.072, 10.287, 6.262], [0.232, 5.026, 5.613], [2.358, 0.652, 9.735], [2.716, 5.594, 6.027], [6.854, 4.629, 6.308], [5.634, 1.477, 6.675], [7.288, 1.22, 8.866], [5.301, 3.852, 11.998], [9.772, 1.103, 6.814], [5.687, 10.65, 15.223], [5.046, 8.304, 7.255], [3.22, 8.6, 8.984], [7.165, 5.469, 11.031], [7.677, 6.626, 10.029], [6.85, 6.189, 6.818], [1.891, 9.548, 9.504], [0.929, 5.877, 8.041], [10.278, 2.436, 6.015], [4.851, 1.045, 18.066], [7.044, 1.832, 7.37], [8.566, 10.127, 17.356], [3.422, 3.612, 21.269], [3.273, 9.063, 17.355], [2.173, 7.104, 22.856], [6.276, 5.358, 23.279], [1.329, 6.72, 13.656], [1.602, 6.834, 19.094], [1.026, 5.354, 23.282], [2.174, 3.606, 22.855], [10.565, 6.965, 17.855], [8.671, 3.605, 21.27], [7.573, 3.794, 17.606], [0.312, 4.424, 14.52], [10.085, 8.854, 21.751], [7.423, 3.606, 22.856], [4.938, 10.084, 13.902], [0.581, 3.533, 19.128], [1.029, 8.854, 23.276], [4.836, 8.858, 21.751], [5.95, 10.608, 21.466], [2.16, 2.319, 18.973], [6.891, 3.776, 19.491], [5.742, 4.127, 15.226], [1.028, 1.856, 23.278], [8.67, 7.109, 21.269], [2.167, 4.928, 19.3], [10.154, 5.29, 19.686], [6.711, 8.748, 17.528], [3.469, 5.36, 23.228], [3.724, 3.726, 18.752], [0.699, 7.102, 21.466], [10.275, 1.661, 19.624], [7.388, 8.677, 19.537], [1.182, 10.079, 17.383], [8.211, 10.691, 19.262], [2.222, 8.724, 19.358], [0.701, 3.606, 21.465], [3.42, 10.605, 21.268], [10.53, 8.216, 15.292], [10.086, 5.354, 21.752], [4.929, 8.182, 17.985], [7.63, 1.995, 19.668], [7.544, 3.277, 15.64], [7.05, 8.472, 13.068], [8.72, 1.86, 23.227], [2.172, 10.604, 22.853], [10.051, 8.846, 17.223], [10.513, 4.152, 17.357], [8.56, 5.251, 15.748], [10.086, 1.857, 21.752], [6.278, 1.856, 23.281], [7.422, 7.107, 22.854], [8.905, 5.639, 17.749], [3.47, 8.856, 23.226], [3.691, 3.287, 15.417], [3.47, 1.858, 23.221], [6.267, 10.711, 18.315], [8.717, 5.357, 23.224], [4.836, 5.358, 21.752], [7.595, 5.801, 19.322], [8.721, 8.857, 23.228], [8.67, 10.608, 21.27], [5.374, 8.099, 14.024], [5.949, 3.607, 21.467], [3.42, 7.107, 21.269], [6.278, 8.859, 23.278], [8.261, 7.486, 17.161], [0.697, 10.605, 21.466], [10.104, 9.365, 19.464], [4.838, 1.856, 21.75], [7.424, 10.607, 22.857], [5.949, 7.108, 21.464], [0.374, 2.262, 13.853], [3.795, 6.241, 16.646], [5.144, 5.464, 14.666], [8.886, 6.558, 13.026], [4.602, 10.637, 16.492], [5.094, 4.915, 19.604], [2.79, 8.997, 15.365], [7.666, 7.223, 20.001], [2.676, 7.057, 17.412], [3.615, 4.731, 16.948], [1.584, 8.752, 13.984], [4.276, 2.227, 13.841], [3.546, 10.698, 18.62], [4.852, 6.776, 15.574], [4.456, 2.433, 17.21], [0.249, 3.539, 15.929], [9.962, 6.163, 14.58], [1.504, 10.714, 19.272], [3.532, 7.527, 13.07], [1.733, 2.644, 15.463]]}, "run_times": ["melt and quench of 2 cells with the learned potential PET-MAD, 64 runs (164 atoms): 2,131 to 5,766 s each on 4 vCPUs (AMD EPYC, Intel Xeon).", "r²SCAN relaxation, 128 runs (164 atoms): 101 to 643 s each on 16 vCPUs (AMD EPYC, Intel Xeon).", "HSE06 single point, 4 runs (164 atoms): 531 to 794 s each on 16 vCPUs (AMD EPYC, Intel Xeon)."]}